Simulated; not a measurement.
{"formula": "Fe2RuI8", "space_group": "C2/m", "property": "orbital make-up of the electronic states", "method": {"name": "r²SCAN+U+rVV10 (U = 2.5 eV on Fe), with Löwdin's projections of the states", "program": "our DFT code", "known_error": "In our tests on eleven compounds of Cr to Ni, VASP's U, which acts on other orbitals than our DFT code's, gave the d states 1 to 9 points more of the valence edge, in one made the lowest empty state another band's, and moved the d states' centre up by up to 0.4 eV and the anion's p down by up to 0.6 in the five where those were compared, while another choice of orbitals often changes a share by 10 to 60% of itself."}, "notes": ["Our DFT code projects the states on free atoms' orbitals, made orthogonal by Löwdin's method, and our own script averages over energy, so counts and shares are approximate.", "A shell's centre is the mean energy of the middle 80% of its filled states, over all its element's atoms, and its marks are the means around their 10% and 90% points. Its count includes its share of the bonds, so a formally empty shell has one too.", "Energies are from the valence-band top, and states are counted down to −12 eV, or −17 for I 5p. A shell may have gaps between its marks, so its centre is a mean and needn't be a level. Weight in a distant band can pull a mark far out, and the centre too.", "The U lowers the filled states of the shell that it acts on and raises the empty ones, so these figures depend on its size.", "The shares of the highest filled and the lowest empty state are means over any states that are degenerate with them. Those within 0.3 eV can differ, since a flatter band nearby can outweigh that state.", "The rest of the states lies in shells that aren't named, such as most elements' outer s, or in no orbital, as between the atoms. Most metals' empty p shells aren't projected on, so their neighbours' counts and shares take in part of that weight.", "These states are calculated without spin–orbit coupling, which would split I 5p.", "The remaining notes are on the crystal's structure and ground state.", "The magnetic orders were compared without spin–orbit coupling, which is strong on Ru, and can change which is lowest.", "r²SCAN+U+rVV10 can choose the wrong magnetic order, or give one to a crystal that really has none."], "caution": "The crystal's structure or ground state is in some doubt; see the notes after the results.", "structure": {"cell": {"a": 14.138, "b": 8.467, "c": 6.591, "beta": 89.82}, "sites": [["Fe", "4i", 0.1606, 0, 0.3856], ["Ru", "2a", 0, 0, 0], ["I", "4i", 0.1632, 0, 0.7823], ["I", "4i", 0.3347, 0, 0.3006], ["I", "8j", 0.0727, 0.2377, 0.2314]], "relaxed_in": "r²SCAN+U+rVV10 (U = 2.5 eV on Fe)", "starting_structure": "a calculated one from the Alexandria database"}, "values": {"filled_shells": {"Fe 3d": {"electrons_per_atom": 6.1, "centre_eV": -5.76, "lower_mark_eV": -6.7, "upper_mark_eV": -1.8}, "Ru 4d": {"electrons_per_atom": 7.2, "centre_eV": -1.87, "lower_mark_eV": -4.1, "upper_mark_eV": -0.3}, "I 5p": {"electrons_per_atom": 5.3, "centre_eV": -2.6, "lower_mark_eV": -4.5, "upper_mark_eV": -1.0}}, "shares_within_0.3_eV_of_the_valence_band_top_percent": {"Ru 4d": 58, "I 5p": 38, "Fe 3d": 3, "the rest": 1}, "shares_within_0.3_eV_of_the_conduction_band_bottom_percent": {"Fe 3d": 46, "I 5p": 34, "Ru 4d": 18, "the rest": 2}, "shares_of_the_highest_filled_state_percent": {"Ru 4d": 55, "I 5p": 43, "Fe 3d": 1, "the rest": 1}, "shares_of_the_lowest_empty_state_percent": {"Fe 3d": 64, "I 5p": 33, "the rest": 2}}, "ground_state": {"method": "r²SCAN+U+rVV10", "program": "our DFT code", "energy_above_hull_meV_per_atom": 101, "magnetic_order": "antiferromagnetic"}, "notes_on_the_results": {"notes": ["The remaining notes are on the crystal's structure and ground state.", "The electrons with a U may settle in several states, and this is the lowest that a search found in this cell.", "The ground state's band edges weren't searched for again with spin–orbit coupling, so its gap with that may be too wide.", "The crystal has moments on Ru, which has no U, and in our tests on such compounds the gap in r²SCAN+U+rVV10 was typically a third of HSE06's."]}, "run_times": {"this_property": ["Our DFT code, r²SCAN+U+rVV10 single point with density of states (22 atoms, 60 k-points, 252-point k-mesh for the density of states, spin-polarised): 6.8 min on 16 vCPUs (Intel Xeon)."]}}